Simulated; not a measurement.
{"material": "amorphous Hf₇₆Y₁₈La₆ oxide", "nominal_atomic_percent": {"Hf": 26.39, "La": 2.08, "O": 65.28, "Y": 6.25}, "how_its_cells_were_made": "The learned potential PET-MAD-S 1.6 cooled 6 melts of about 98 atoms (starting temperature 4300 to 4500 K) at 94 to 300 K/ps, with its pressure corrected to DFT's, to 45% of their starting temperature, and then to 300 K in a few ps. VASP, in r²SCAN+rVV10 without spin, then relaxed each glass's atoms and volume at 0 K. Springs kept the hot anions from pairing. So fast a quench leaves more disorder than a real glass has, and the composition may really crystallise or unmix.", "cell": "Number 1 of 6. One cell's values scatter about the glass's.", "atoms_in_the_cell": {"Hf": 26, "La": 2, "O": 64, "Y": 6}, "structure": {"method": "A learned potential's quench, last relaxed in r²SCAN+rVV10 by our DFT code.", "cubic_cell_side_angstrom": 10.776, "positions_angstrom": {"Hf": [[8.21, 1.29, 9.85], [3.45, 4.73, 9.09], [5.33, 5.35, 6.63], [7.37, 7.42, 5.94], [3.03, 7.79, 8.25], [2.03, 0.03, 8.09], [0.91, 2.76, 9.43], [6.73, 7.63, 9.25], [1.92, 6.6, 3.12], [0.22, 6.34, 5.9], [6.91, 4.8, 0.38], [4.03, 2.47, 6.63], [7.23, 1.83, 2.63], [4.79, 8.25, 4.11], [8.86, 4.3, 8.45], [8.08, 7.02, 2.14], [9.73, 9.01, 7.71], [2.25, 3.23, 1.79], [9.56, 1.29, 6.94], [10.09, 4.24, 2.18], [1.76, 9.26, 5.13], [6.17, 9.92, 1.14], [8.46, 3.85, 5.26], [9.43, 9.31, 0.43], [3.92, 1.07, 3.75], [5.25, 4.5, 3.38]], "La": [[4.97, 1.9, 10.25], [5.73, 10.34, 7.17]], "O": [[7.68, 8.64, 7.71], [0.5, 7.77, 4.34], [8.91, 10.36, 6.09], [7.58, 3.31, 9.93], [8.15, 2.81, 7.06], [5.15, 1.22, 5.56], [10.65, 4.74, 9.38], [2.39, 7.86, 1.59], [7.72, 5.81, 9.14], [5.21, 8.4, 2.2], [1.45, 5.26, 4.73], [7.44, 5.31, 6.33], [6.87, 1.04, 0.7], [8.9, 2.73, 2.02], [0.47, 2.82, 0.72], [3.6, 5.97, 7.47], [9.4, 7.54, 6.3], [10.1, 4.65, 6.64], [8.12, 7.54, 4.06], [6.51, 0.97, 8.79], [9.28, 10.76, 8.6], [5.03, 5.1, 10.36], [3.84, 1.0, 8.05], [5.55, 6.41, 4.78], [0.75, 1.6, 7.4], [4.51, 4.04, 5.33], [6.9, 3.24, 4.12], [1.7, 0.94, 9.86], [9.73, 2.42, 8.94], [2.32, 3.49, 7.91], [1.1, 5.26, 1.69], [6.74, 7.01, 0.45], [2.06, 9.19, 9.36], [6.01, 3.35, 1.55], [5.63, 0.45, 2.84], [2.53, 6.39, 9.87], [3.26, 9.35, 6.94], [2.99, 7.55, 4.6], [3.45, 9.93, 4.14], [6.19, 9.01, 5.28], [9.94, 7.53, 1.43], [2.67, 1.81, 5.3], [0.32, 9.89, 1.4], [10.0, 8.19, 9.55], [5.01, 3.77, 7.97], [8.87, 5.32, 0.99], [4.74, 8.02, 9.52], [9.45, 5.01, 3.91], [0.67, 9.81, 6.85], [3.9, 2.99, 2.98], [5.84, 7.18, 7.36], [6.63, 5.59, 2.41], [2.46, 1.15, 2.06], [4.49, 10.52, 0.24], [7.34, 9.39, 10.27], [2.81, 3.42, 10.56], [8.59, 0.54, 3.29], [9.36, 0.53, 0.47], [0.57, 10.46, 4.13], [1.23, 7.23, 7.29], [8.0, 9.09, 1.95], [9.83, 2.32, 5.18], [3.69, 5.62, 2.56], [0.8, 3.04, 3.21]], "Y": [[1.02, 3.2, 5.45], [9.32, 9.48, 4.1], [10.6, 1.09, 2.31], [2.32, 10.04, 0.69], [0.36, 6.5, 10.59], [4.27, 6.92, 0.73]]}}, "density": {"method": "The volume that VASP's r²SCAN+rVV10 gave after the learned potential's quench.", "known_error": "It was 4% from the measured density (root mean square) in 45 oxide glasses and dense films.", "g_per_cm3": 8.59}, "thermal_conductivity": {"method": "Calculated by the harmonic theory of Allen and Feldman, in r²SCAN+rVV10 without spin, by our plane-wave PAW DFT code. That relaxed the cell's atoms again at its volume, to 0.003 eV/Å, and found its force constants by perturbation theory, at 500 eV and Γ. They were interpolated to 4×4×4 wavevectors, with the long-ranged forces of the Born charges. A mode's diffusivity sums its couplings to the others by the heat flux, and we gave that sum's delta function a Gaussian's standard deviation of 1.1 meV, which is four spacings of the lower half of the modes. The modes have Bose–Einstein statistics, and the structure is frozen at every temperature. Anharmonicity, the long free paths of sound waves, any electrons' heat and a film's interfaces are left out.", "known_error": "It usually reads low, and it failed its check on films. For about 55 bulk oxide glasses at room temperature, it gave a median 0.8 of the measured value, and 0.65 to 1.1 for eight in ten. About a quarter of those were measured as diffusivities, which we multiplied by our own heat capacities. For 19 oxide and nitride films the median was 0.8 too, but that range was 0.5 to 1.6, and it predicted the changes between one laboratory's films no better than assuming none. In–Zn and In–Ga–Zn oxides read 0.45 to 0.75, and no oxide of Hf or Zr could be checked. Other temperatures are nearly unchecked, and the cold values can be much lower still, as Si₃N₄'s was at 100 K.", "at_300_k_w_per_m_k": 0.868, "along_x_y_and_z_at_300_k_w_per_m_k": [0.83, 0.942, 0.833], "by_temperature_w_per_m_k": {"100 K": 0.442, "150 K": 0.605, "200 K": 0.724, "250 K": 0.808, "300 K": 0.868, "400 K": 0.942, "500 K": 0.982, "600 K": 1.01}}, "dielectric_response": {"method": "Perturbation theory in r²SCAN+rVV10 by our DFT code, on a shifted 2×2×2 mesh, with the ions' part from the harmonic modes at Γ. One soft mode can dominate that part in a cell.", "known_error": "These weren't themselves checked against measurements. In 356 oxide cells both constants were a median 2% above those of a method in VASP, whose static constant erred by about 25% against measured oxides. That one was 1.6 to 1.8 times too high for five of nine films with much La or Zr, and only 0.4 to 0.6 of the four highest measured constants, those of Nb₂O₅, SrTa₂O₆, LaLuO₃ and a bismuth borate.", "electronic_dielectric_constant": 4.32, "static_dielectric_constant": 21.5, "mean_born_charges_e": {"Hf": 4.96, "La": 4.24, "O": -2.52, "Y": 3.98}}, "notes_on_the_results": {"remarks": ["1 of the 6 melts showed Bragg peaks at first, and ended amorphous only when cooled again, faster."]}, "run_times": ["r²SCAN+rVV10 relaxation, perturbation theory with a field and Allen–Feldman sums in our DFT code (98 atoms): 797 s on 16 vCPUs (AMD EPYC)."]}